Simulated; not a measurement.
{"formula": "Ag8InGa2", "space_group": "C2/m", "property": "optical response and colour of a metal", "method": {"name": "r²SCAN", "program": "dft", "known_error": "In our tests on 21 metals, its reflectance near 633 nm missed the measured one by 4 percentage points in the median, but by 19 to 28 in copper, TiN and AuAl₂, and in an earlier test by 38 in VN."}, "notes": ["The spectrum is that of independent particles, without local fields or spin–orbit coupling. The free electrons' damping isn't calculated, but taken as 0.1 eV. The transitions between bands are smeared by 0.1 eV, and their lifetimes, which would smooth peaks and dips, are left out.", "A reflectance is a flat surface's at normal incidence, and the colour is that of its mirror reflection in daylight. They and ε are means over polarisations. The film is free-standing and has that mean ε, and the sunlight is AM1.5G. The sphere is far smaller than the wavelength, and a value for a range is a mean over photon energy.", "r²SCAN puts the filled d bands of Ag too high, so any transitions from them begin too low, in a true metal by some tenths of an eV.", "The lowest plasmon is taken as the first energy at which ε₁ rises through zero with an ε₂ under 2, or under 5 if that zero is sharp. The strongest peak of energy loss can lie far higher. Over 8 eV ε₁ often grazes zero, so the plasmon can be many eV wide, and another zero could have counted. Its energy hasn't been tested against measurement."], "values": {"unscreened_plasma_energy_of_free_electrons_eV": 7.04, "least_unscreened_plasma_energy_over_polarisations_eV": 6.75, "polarisation_of_plasmon_and_onset": "none, as they are those of the mean ε", "lowest_plasmon_eV": 8.9, "interband_onset_eV": null, "reflectance_percent": {"450 nm": 69, "550 nm": 76, "633 nm": 77, "650 nm": 78}, "permittivity_at_633_nm": {"ε1": -18, "ε2": 14}, "interband_ε2": {"0.5 eV": 94, "0.75 eV": 52, "1 eV": 33, "1.25 eV": 23, "1.5 eV": 18, "2 eV": 13, "3 eV": 7.1, "5 eV": 3.5}, "plasmonic_quality_−ε1/ε2_at_633_nm": 1.3, "colour_CIELAB": {"L*": 90, "a*": -1, "b*": 5, "C*": 5}, "sunlight_absorbed_by_an_opaque_piece_percent": 20, "daylight_through_a_10_nm_film_percent": 28, "width_of_hyperbolic_range_eV": 0.0, "absorption_of_a_small_sphere_in_water_um2_per_um3": {"400 to 700 nm": 17, "700 to 1350 nm": 2.3}, "mean_interband_ε2_from_800_to_2500_nm": 40}, "structure": {"cell": {"a": 14.869, "b": 4.133, "c": 6.468, "beta": 105.25}, "sites": [["Ag", "4i", 0.0943, 0, 0.461], ["Ag", "4i", 0.183, 0, 0.9195], ["Ag", "4i", 0.3569, 0, 0.7961], ["Ag", "4i", 0.4518, 0, 0.2721], ["In", "2a", 0, 0, 0], ["Ga", "4i", 0.2761, 0, 0.3555]], "relaxed_in": "r²SCAN", "starting_structure": "a calculated one from the Alexandria database"}, "ground_state": {"method": "r²SCAN", "program": "dft", "energy_above_hull_meV_per_atom": 21, "magnetic_order": "none"}, "notes_on_the_results": {"notes": ["The free electrons' plasma energy is 7.04 eV (7.3 at 49° from c, 7.0 along b and 6.7 at 34° from a). With the transitions between bands, the lowest plasmon lies at 8.90 eV, where the mean ε₁ rises through zero and ε₂, with the free electrons' part, is 1.9.", "The mean ε₂ of the transitions between bands is already over 1 at 0.3 eV, the lowest energy that is looked at, so no onset is given. A clear window, in which it stays under 1 just above the plasmon, is looked for only where the plasmon lies under 5 eV.", "At 633 nm, depending on the polarisation, the reflectance runs from 75 to 79%, a contrast of 4 points.", "The absorption of a small sphere of it in water has no strong, clear peak between 0.5 and 5 eV, but rises to 117 μm² per μm³ by 5 eV. The sphere's plasmon needs ε₁ near −3.5 and a small ε₂."]}, "run_times": {"this_property": ["r²SCAN single point with independent-particle optics (11 atoms, 360 k-points, 180-point k-mesh for the optics, 154 bands, k·p interpolation between the k-points): 59 s on 16 vCPUs (AMD EPYC)."]}}